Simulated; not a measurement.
{"formula": "Y2NiRu", "space_group": "Fm-3m", "property": "magnetic moments under pressure", "method": {"name": "r²SCAN, from cells of slightly less and more volume with the shape and atoms relaxed, at 0 K", "program": "dft", "known_error": "In our tests of r²SCAN on three strongly magnetic metals, the net moment's fall with pressure was within 12% of the measured one in two of them, but three times too small in YFe₂, and in 29 crystals whose d ln m/d ln V was 1 or more, another meta-GGA found no magnetic order in half, and typically differed by a factor of two in the rest."}, "notes": ["The remaining notes are on the crystal's structure and ground state.", "r²SCAN can give a metal moments that are too large, or that the real one lacks, and can choose the wrong order."], "caution": "The crystal's structure or ground state is in some doubt; see the notes after the results.", "values": {"log_moment_slope_with_log_volume": 4.36, "hydrostatic_bulk_modulus_GPa": 100}, "structure": {"cell": {"a": 6.778}, "sites": [["Y", "8c", 0.25, 0.25, 0.25], ["Ni", "4a", 0, 0, 0], ["Ru", "4b", 0.5, 0.5, 0.5]], "relaxed_in": "r²SCAN", "starting_structure": "a calculated one from the Open Quantum Materials Database"}, "ground_state": {"method": "r²SCAN", "program": "dft", "energy_above_hull_meV_per_atom": 13, "magnetic_order": "ferromagnetic", "kind_of_order_is_decided_in_this_method": false}, "notes_on_the_results": {"notes": ["With 2% less and more volume (steps of 0.02 in ln V), and the shape and atoms relaxed, in the same magnetic order, the pressure changes by +2.08 and −1.92 GPa, which is a bulk modulus of 100 GPa.", "The integral of the spin density's size, which is 0.30 μB per atom, changes by −8.66% when squeezed and by +8.79% when stretched, so d ln m/d ln V is 4.36. The net moment changes by −0.007 and +0.006 μB per formula unit.", "The remaining notes are on the crystal's structure and ground state.", "The crystal lies 13 meV per atom above another structure of this formula, one from OQMD in space group P4/mmm.", "The magnetic order is undecided, since the lowest states are too close to rank with confidence."]}, "run_times": {"this_property": ["r²SCAN relaxation in a fixed cell, 3 runs (4 atoms, 14×14×14 k-mesh, spin-polarised, 1 step): 6 to 8 s each on 16 vCPUs, summing to 21 s."]}}